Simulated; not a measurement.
{"material": "amorphous Hf₃₉Zr₃₃Al₂₈ oxide", "family": "amorphous high-κ oxides", "design": {"base": "Hf", "second": "Al", "second_percent": 28, "third": "Zr", "third_percent": 33, "fourth": null, "fourth_percent": 0, "nitrogen": 0}, "nominal_atomic_percent": {"Al": 9.79, "Hf": 13.64, "O": 65.03, "Zr": 11.54}, "method": "One cell of this glass, which learned potentials quenched from the melt and DFT then relaxed. One cell's values scatter about the glass's. Springs kept the hot anions from pairing. So fast a quench leaves more disorder than a real glass has, and the composition may really crystallise or unmix. VASP then calculated the cells in r²SCAN+rVV10 at one k-point, without spin. A cell counts as relaxed if no force is over 0.15 eV/Å. A learned potential proposes how the ions follow a strain or a field, and directions in which it slides are pinned. That can leave one cell's modulus a fifth too high. The moduli are Voigt's averages, an upper bound. Neighbours are counted within 1.32 times the cation's usual distance to its three nearest anions, and their means are over the cations. The mean bond length averages each kind of bond's median. The formation energy is from the elements' crystals and molecules, whose runs had their own cutoff and k-meshes, with no correction. The electrons' responses are plain r²SCAN's. The spectrum is of independent electrons on a finer mesh, with the empty bands raised by HSE06's shift. Tauc's line is fitted where α is 30,000 to 200,000 per cm, and no gap is given where it ends well below the cells' lowest transitions. The index is at 633 nm, from ε∞ in a finite field, with that spectrum's dispersion.", "check_against_measurements": {"summary": "Against measurements on dense films and bulk glasses of oxides and oxynitrides, this method's mean error, and its root-mean-square error in a change, were: density 1% low and 5% (45 cases); Young's modulus 18% low and 21% (29 cases); index 1% high and 3% (34 cases); dielectric constant κ 3% low and 37% (76 cases); Tauc gap 13% low and 23% (31 cases, and 1 with no value). Over amorphous materials of all sorts, they were 1% high and 2% for 50 bond lengths, and 1% high and 13% for 53 coordination numbers. No formation energy or thermal conductivity was compared.", "properties": {"density": {"bar": "met", "least_change_taken_as_resolved": "12%"}, "Young's modulus": {"bar": "missed, with an error in a change of 21% (23% among films), against a bar of 11% and 64% for predicting no change", "least_change_taken_as_resolved": "26%"}, "refractive index": {"bar": "missed, with an error in a change of 4.1% among films, against a bar of 3.5% and 19% for predicting no change", "least_change_taken_as_resolved": "7%"}, "dielectric constant κ": {"bar": "missed, with an error in a change of 37% (45% among films), against a bar of 15% and 90% for predicting no change", "least_change_taken_as_resolved": "57%"}, "Tauc gap": {"bar": "missed, with an error in a change of 23%, against a bar of 9% and 39% for predicting no change", "least_change_taken_as_resolved": "26%"}, "mean bond length": {"bar": "missed, with an error in a change of 2.7% among films, against a bar of 2% and 22% for predicting no change", "least_change_taken_as_resolved": "4%"}, "mean coordination number": {"bar": "missed, with an error in a change of 13% (15% among films), against a bar of 10% and 69% for predicting no change", "least_change_taken_as_resolved": "17%"}}}, "known_limit": "In the comparison with measurements, five of nine films with much La or Zr had a calculated κ of 1.6 to 1.8 times the measured one, though two of LaLuO₃ had a third too little. So a rise in κ that comes from adding either may not be real.", "atoms_in_the_cell": {"Al": 10, "Hf": 14, "O": 67, "Zr": 12}, "density_g_per_cm3": 6.879, "youngs_modulus_gpa": 148.97, "mean_coordination": 6.0, "mean_bond_length_angstrom": 2.048, "formation_energy_ev_per_atom": -3.578, "bulk_modulus_gpa": 136.24, "shear_modulus_gpa": 56.524, "failures": [], "structure_from_the_learned_potential": {"cubic_cell_side_angstrom": 10.622, "positions_angstrom": {"Al": [[8.625, 10.481, 3.539], [7.938, 8.623, 1.448], [5.869, 0.713, 8.942], [6.732, 5.185, 9.37], [5.636, 9.645, 6.558], [2.777, 8.693, 2.838], [7.052, 8.298, 9.462], [5.287, 6.989, 1.993], [6.775, 6.194, 6.758], [6.624, 8.443, 4.35]], "Hf": [[10.076, 9.055, 8.984], [1.826, 9.034, 6.343], [8.962, 8.432, 6.265], [9.116, 1.819, 9.7], [0.808, 3.799, 0.425], [9.451, 2.567, 2.881], [0.431, 10.308, 1.063], [4.045, 6.48, 8.359], [9.115, 4.743, 5.253], [9.8, 1.132, 6.194], [9.804, 5.608, 8.561], [1.696, 1.257, 3.814], [5.495, 0.348, 2.973], [6.908, 2.693, 6.94]], "O": [[6.026, 0.676, 7.124], [10.191, 0.909, 4.007], [6.247, 6.875, 8.561], [4.187, 9.577, 2.194], [6.303, 7.889, 0.754], [7.242, 3.944, 0.04], [1.261, 7.759, 2.366], [5.448, 2.765, 5.532], [6.115, 5.391, 2.065], [10.405, 4.557, 6.918], [8.288, 6.06, 9.901], [0.616, 1.968, 7.358], [5.713, 2.571, 8.712], [7.223, 4.536, 7.782], [7.098, 9.44, 2.849], [3.745, 0.979, 3.852], [4.057, 0.72, 9.335], [2.867, 8.331, 4.545], [2.472, 2.854, 5.005], [0.46, 8.495, 0.08], [0.187, 8.256, 5.24], [3.555, 7.257, 1.779], [10.57, 7.382, 8.051], [8.627, 6.362, 6.715], [8.434, 10.247, 5.298], [5.495, 0.478, 0.926], [1.809, 5.145, 1.625], [4.933, 5.047, 9.553], [1.306, 2.71, 2.39], [2.013, 5.387, 5.399], [2.281, 10.468, 0.168], [1.927, 2.636, 9.86], [3.36, 7.71, 9.861], [0.778, 5.62, 9.988], [3.884, 9.955, 6.672], [4.252, 3.05, 0.516], [9.542, 9.484, 2.334], [1.678, 9.539, 8.302], [4.982, 5.905, 6.556], [10.565, 0.373, 9.626], [8.323, 7.771, 4.399], [8.434, 9.061, 10.454], [9.99, 1.548, 1.067], [8.517, 1.553, 7.774], [5.673, 2.472, 2.788], [7.275, 1.228, 10.075], [1.8, 0.334, 5.615], [10.228, 9.947, 7.052], [9.78, 4.138, 1.54], [3.919, 4.935, 3.789], [7.869, 1.284, 2.835], [8.047, 4.068, 3.232], [10.395, 5.693, 3.886], [8.739, 7.079, 1.895], [5.408, 7.301, 3.772], [3.128, 2.214, 7.475], [8.467, 2.763, 5.607], [0.011, 3.371, 4.502], [2.819, 4.786, 8.102], [7.036, 5.125, 5.242], [5.712, 10.051, 4.796], [6.534, 8.119, 6.191], [8.207, 8.753, 8.113], [9.903, 3.629, 9.544], [5.761, 9.519, 9.153], [1.655, 10.225, 2.682], [2.955, 7.418, 6.933]], "Zr": [[1.672, 3.711, 6.723], [4.177, 9.704, 0.079], [10.167, 7.602, 3.417], [3.719, 6.566, 5.119], [3.88, 3.293, 9.219], [1.857, 6.972, 0.535], [1.994, 0.799, 8.786], [8.109, 5.261, 1.417], [5.829, 4.197, 3.857], [1.676, 4.472, 3.597], [6.036, 2.467, 0.787], [3.985, 1.24, 5.868]]}}, "structure_relaxed_by_dft": {"cubic_cell_side_angstrom": 10.601, "positions_angstrom": {"Al": [[8.567, 10.544, 3.45], [7.862, 8.656, 1.434], [5.893, 0.738, 8.883], [6.73, 5.106, 9.365], [5.529, 9.608, 6.61], [2.689, 8.672, 2.84], [7.016, 8.257, 9.413], [5.233, 6.968, 1.982], [6.758, 6.172, 6.747], [6.584, 8.447, 4.362]], "Hf": [[10.032, 9.01, 8.978], [1.775, 9.018, 6.341], [8.907, 8.434, 6.238], [9.167, 1.833, 9.553], [0.805, 3.777, 0.435], [9.476, 2.642, 2.828], [0.434, 10.33, 1.049], [4.039, 6.42, 8.351], [9.14, 4.736, 5.273], [9.882, 1.083, 6.114], [9.753, 5.595, 8.552], [1.652, 1.279, 3.838], [5.332, 0.261, 3.001], [6.966, 2.694, 6.877]], "O": [[6.007, 0.678, 7.061], [10.118, 0.959, 3.894], [6.228, 6.814, 8.531], [4.066, 9.567, 2.162], [6.2, 7.941, 0.744], [7.28, 3.874, 0.047], [1.209, 7.726, 2.37], [5.463, 2.796, 5.524], [6.086, 5.398, 2.048], [10.397, 4.567, 6.915], [8.232, 6.061, 9.908], [0.583, 1.989, 7.466], [5.742, 2.579, 8.573], [7.325, 4.508, 7.79], [7.051, 9.471, 2.859], [3.645, 0.875, 3.959], [4.107, 0.738, 9.351], [2.826, 8.344, 4.552], [2.521, 2.831, 5.053], [0.445, 8.503, 0.099], [0.149, 8.224, 5.228], [3.507, 7.245, 1.804], [10.559, 7.357, 8.04], [8.606, 6.363, 6.688], [8.443, 10.265, 5.219], [5.589, 0.36, 0.946], [1.853, 5.125, 1.596], [4.954, 5.012, 9.591], [1.321, 2.737, 2.407], [2.032, 5.389, 5.418], [2.294, 10.429, 0.166], [2.008, 2.606, 9.944], [3.366, 7.67, 9.843], [0.748, 5.624, 9.973], [3.771, 10.036, 6.644], [4.556, 2.908, 0.566], [9.485, 9.505, 2.285], [1.659, 9.525, 8.288], [4.971, 5.835, 6.544], [10.543, 0.343, 9.607], [8.255, 7.76, 4.391], [8.369, 9.036, 10.415], [10.082, 1.703, 0.976], [8.522, 1.531, 7.674], [5.617, 2.355, 2.916], [7.329, 1.196, 9.981], [1.443, 0.355, 5.618], [10.157, 9.901, 7.067], [9.805, 4.255, 1.571], [3.907, 4.933, 3.774], [7.916, 1.346, 2.554], [7.961, 4.019, 3.147], [10.345, 5.684, 3.882], [8.643, 7.11, 1.898], [5.376, 7.305, 3.756], [3.109, 2.219, 7.517], [8.52, 2.744, 5.516], [0.098, 3.36, 4.523], [2.829, 4.752, 8.159], [7.047, 5.057, 5.251], [5.663, 9.998, 4.819], [6.459, 8.091, 6.193], [8.176, 8.68, 8.089], [9.903, 3.661, 9.509], [5.736, 9.486, 9.005], [1.602, 10.221, 2.696], [2.999, 7.436, 6.928]], "Zr": [[1.686, 3.717, 6.758], [4.203, 9.659, 0.05], [10.088, 7.601, 3.399], [3.729, 6.583, 5.122], [3.969, 3.225, 9.328], [1.834, 6.961, 0.517], [2.006, 0.802, 8.789], [8.08, 5.276, 1.396], [5.828, 4.16, 3.825], [1.736, 4.492, 3.587], [6.334, 2.286, 0.958], [4.024, 1.361, 5.903]]}}, "run_times": ["melt and quench on the learned potential PET-MAD-S 1.6 (with VASP's single points, to correct its pressure), 6 runs (100 to 103 atoms): 5,882 to 8,952 s each on 4 vCPUs (AMD EPYC).", "r²SCAN+rVV10 relaxation in VASP, 6 runs (100 to 103 atoms): 322 to 648 s each on 16 vCPUs (AMD EPYC, Intel Xeon).", "r²SCAN response to a field in VASP, 4 runs (100 to 103 atoms): 1,632 to 1,844 s each on 16 vCPUs (AMD EPYC).", "r²SCAN+rVV10 force constants in VASP, 4 runs (100 to 103 atoms): 478 to 656 s each on 16 vCPUs (AMD EPYC).", "r²SCAN+rVV10 elastic constants in VASP, 6 runs (100 to 103 atoms): 503 to 2,338 s each on 16 vCPUs (AMD EPYC).", "HSE06 levels in VASP, 4 runs (100 to 103 atoms): 171 to 383 s each on 16 vCPUs (AMD EPYC, Intel Xeon).", "r²SCAN optical spectrum in VASP, 4 runs (100 to 103 atoms): 631 to 853 s each on 16 vCPUs (AMD EPYC, Intel Xeon)."]}